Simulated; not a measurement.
{"formula": "BaMg2Sb2", "space_group": "P-3m1", "property": "point defect", "of": {"defect": "interstitial Ba"}, "method": {"name": "r²SCAN+rVV10 supercell at one k-point, searched from several starting structures in PBEsol, corrected for its size, and set against HSE06's band edges", "program": "VASP 6.6.1, with our DFT code for the band edges and the permittivity, and pydefect 0.10.1 for the correction"}, "notes": ["Charges from +2 to 0 were calculated, in a supercell of 50 atoms whose images lie 11.6 Å apart. There, at one mean-value k-point, away from Γ, VASP relaxed six defect structures with PBEsol, and then, with r²SCAN+rVV10, the best at each charge that the defect held. A relaxation stops, often at its first step in the second functional, once it is predicted to gain under 4 meV more in the first or 8 meV in the second, and that gain is counted. One that runs out of steps may have up to 50 meV left. The size correction (after Kumagai and Oba) uses a static permittivity of 13.7 to 15.5 by axis.", "Only its likeliest places were calculated, so a lower one may have been missed. Only the nearest neighbours are listed, so longer bonds may be left out.", "The remaining notes are on the crystal's structure and ground state.", "Without spin–orbit coupling, a narrow gap in r²SCAN+rVV10 of a compound of Sb, Te, Hg or Tl can be too wide as well as too narrow.", "With spin–orbit coupling a gap in r²SCAN+rVV10 is usually too narrow, so it needn't be nearer the real one than the gap without."], "caution": "Some of these results are doubtful; see the notes after them.", "values": {"host_band_gap_eV": 1.36, "stable_charges": [2, 1, 0], "further_charges_may_be_stable": true, "transition_levels": [{"charges": "+2/+1", "above_valence_band_eV": 1.27, "below_conduction_band_eV": 0.09, "kind": "shallow donor"}, {"charges": "+1/0", "above_valence_band_eV": 1.34, "below_conduction_band_eV": 0.02, "kind": "shallow donor"}], "formation_energy_with_fermi_level_at_valence_band_top_eV": {"+2": 0.27, "+1": 1.54, "0": 2.88}, "formation_energy_with_fermi_level_in_mid_gap_eV": 1.63, "growth_for_these_energies": {"favours_the_defect": "most", "chemical_potentials_from_elements_at_0_K_eV": {"Ba": -1.03}, "in_equilibrium_with": ["elemental Mg", "solid Ba₂MgSb₂ (structure by analogy)"]}, "opposite_growth": {"chemical_potentials_from_elements_at_0_K_eV": {"Ba": -3.15}, "in_equilibrium_with": ["elemental Sb", "solid Mg₃Sb₂ from the Materials Project"], "adds_to_formation_energy_eV": 2.12}}, "structure": {"cell": {"a": 4.773, "c": 8.145}, "sites": [["Ba", "1a", 0, 0, 0], ["Mg", "2d", "1/3", "2/3", 0.3764], ["Sb", "2d", "1/3", "2/3", 0.7316]], "relaxed_in": "r²SCAN+rVV10", "starting_structure": "a measured one from the Crystallography Open Database"}, "ground_state": {"method": "r²SCAN+rVV10", "program": "our DFT code", "energy_above_hull_meV_per_atom": 0, "magnetic_order": "none"}, "notes_on_the_results": {"notes": ["Aligned by the mean electrostatic potential, HSE06's valence-band top lies 0.17 eV below r²SCAN+rVV10's, and its conduction-band bottom 0.09 eV above r²SCAN+rVV10's, whose gap is 1.10 eV with the supercell's settings. These values leave out spin–orbit coupling, which narrows the ground state's gap by 0.21 eV. Unless it is said below, a deep level stays put while those edges move, so its depth changes by that edge's shift.", "The level (+2/+1) is shallow: no deeper state of its electron was found by a search that began in PBEsol, and a hydrogen-like model with a calculated band mass of 0.34 free-electron masses binds it by roughly 0.091 eV. The level (+1/0) is shallow: no deeper state of its electron was found by a search that began in PBEsol, and a hydrogen-like model with a calculated band mass of 0.34 free-electron masses binds it by roughly 0.023 eV.", "At a charge of +2, it has 6 Mg at 3.23 Å, 6 Sb at 3.37 Å and 2 Ba at 4.14 Å.", "From its element at 0 K, whatever else that would form, it costs 1.03 eV less.", "No run was made at a negative charge, since the search stops where PBEsol shows no level of the defect's own for more electrons, so such a state isn't ruled out.", "The remaining notes are on the crystal's structure and ground state.", "Learned potentials relaxed some other structures of this formula and put them higher, and DFT didn't calculate them, so one may still be lower."], "on_the_method": {"known_error": "This sort of defect wasn't checked systematically, but donors' levels deeper than 0.1 eV were 0.4 eV from measured ones on average, and anion vacancies' 0.6 eV; formation energies were 0.5 eV off for Schottky and Frenkel pairs, nearly all in halides, and a like calculation of neutral oxygen vacancies was 0.8 eV off."}}, "run_times": {"this_property": ["Our DFT code, r²SCAN single point, 2 runs (5 atoms): 6 s (75 k-points) and 9 s (288 k-points) on 4 vCPUs.", "Our DFT code, r²SCAN single point with band energies, 3 runs (5 atoms, 75 k-points): from 7 s (bands at 18 k-points) to 12 s (bands at 68 k-points) on 4 vCPUs (AMD EPYC), summing to 30 s.", "Our DFT code, HSE06 single point with band energies (5 atoms, 144 k-points, bands at 2 k-points): 50 s on 16 vCPUs (AMD EPYC).", "Our DFT code, r²SCAN single point with band energies (5 atoms, 144 k-points, bands at 4 k-points): 7 s on 4 vCPUs (AMD EPYC).", "Our DFT code, r²SCAN DFPT Γ-point phonons, permittivity and Born charges with their ground state (5 atoms, 144 k-points, 405-point k-mesh for the density and further k-points of its own for the field's response): 33 s on 16 vCPUs (AMD EPYC).", "pydefect, finite-size charge corrections, 5 runs: 2 to 3 s each on 4 vCPUs, summing to 11 s.", "Its runs, timed or not, include those on the perfect crystal, and any on an element, but not those behind its hull of competing phases."]}}